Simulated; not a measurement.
{"formula": "NbMoB3", "space_group": "Cmcm", "property": "Bader charges", "method": {"name": "r²SCAN, with Bader's analysis of the density", "program": "our DFT code", "known_error": "In our tests on over 100 crystals, our DFT code's and VASP's mean charges of an element differed by 0.01 e in the median, and by about 0.3 e at most, in perchlorates, where our DFT code's match a calculation with all the electrons."}, "notes": ["A Bader charge is not an oxidation state: in a salt it's usually smaller, and in an alloy it also counts how the atoms share the space.", "Our own script averages the atoms' charges, and gives any maximum of the density on a bond between two like atoms of a non-metal or metalloid to those atoms.", "Electrons between the atoms, as in an electride, count as an atom's unless the density has a maximum there."], "structure": {"cell": {"a": 3.243, "b": 19.226, "c": 3.099}, "sites": [["Nb", "4c", 0, 0.0711, 0.25], ["Mo", "4c", 0, 0.7983, 0.25], ["B", "4c", 0, 0.3819, 0.25], ["B", "4c", 0, 0.4768, 0.25], ["B", "4c", 0, 0.6695, 0.25]], "relaxed_in": "r²SCAN", "starting_structure": "a calculated one from the Alexandria database"}, "values": {"mean_charges_e": {"Nb": 1.45, "Mo": 0.75, "B": -0.73}, "mean_basin_volumes_Å3": {"Nb": 11.1, "Mo": 12.8, "B": 8.1}}, "ground_state": {"method": "r²SCAN", "program": "our DFT code", "energy_above_hull_meV_per_atom": 0, "magnetic_order": "none"}, "run_times": {"this_property": ["Our DFT code, r²SCAN single point with Bader charges (10 atoms, 900 k-points): 32 s on 4 vCPUs (AMD EPYC)."]}}